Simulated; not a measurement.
{"formula": "Y2VIr4Ge3", "space_group": "P-4m2", "property": "orbital make-up of the electronic states", "method": {"name": "r²SCAN, with Löwdin's projections of the states", "program": "our DFT code", "known_error": "In our tests on 61 crystals, our DFT code and VASP agreed within 0.05 eV on a centre and 1 point on a share nine times in ten, but another choice of orbitals often changes a share by 10 to 60% of itself, and typically moves a centre by 0.1 eV, or by 0.3 for an early metal's d and 0.7 for a metal's p."}, "notes": ["Our DFT code projects the states on free atoms' orbitals, made orthogonal by Löwdin's method, and our own script averages over energy, so counts and shares are approximate.", "A shell's centre is the mean energy of the middle 80% of its filled states, over all its element's atoms, and its marks are the means around their 10% and 90% points. Its count includes its share of the bonds, so a formally empty shell has one too.", "Energies are from the Fermi level, and states are counted down to −12 eV, or −17 for Y 4d, V 3d, Ge 4s and Ge 4p. A shell may have gaps between its marks, so its centre is a mean and needn't be a level. Weight in a distant band can pull a mark far out, and the centre too.", "Densities of states are of both spins, and are converged to about 5%, except beside narrow peaks and in dips. Those at the Fermi level are averaged over about 0.1 eV, so beside a steep edge they take in its tail.", "The rest of the states lies in shells that aren't named, such as most elements' outer s, or in no orbital, as between the atoms. Most metals' empty p shells aren't projected on, so their neighbours' counts and shares take in part of that weight.", "The d shell of Y is wide enough to take in part of the neighbours' states, so its weight in the filled states and at the Fermi level can be too high.", "These states are calculated without spin–orbit coupling, which would split Ir 5d.", "The remaining notes are on the crystal's structure and ground state.", "r²SCAN can give a metal moments that are too large, or that the real one lacks, and can choose the wrong order."], "caution": "The crystal's structure or ground state is in some doubt; see the notes after the results.", "values": {"filled_shells": {"Y 4d": {"electrons_per_atom": 2.0, "centre_eV": -2.73, "lower_mark_eV": -7.5, "upper_mark_eV": -0.3}, "V 3d": {"electrons_per_atom": 3.8, "centre_eV": -2.21, "lower_mark_eV": -4.6, "upper_mark_eV": -0.3}, "Ir 5d": {"electrons_per_atom": 8.1, "centre_eV": -3.2, "lower_mark_eV": -5.3, "upper_mark_eV": -1.3}, "Ge 4s": {"electrons_per_atom": 1.3, "centre_eV": -9.84, "lower_mark_eV": -10.9, "upper_mark_eV": -4.7}, "Ge 4p": {"electrons_per_atom": 2.9, "centre_eV": -4.2, "lower_mark_eV": -6.2, "upper_mark_eV": -1.0}}, "states_at_the_fermi_level_per_eV_per_atom": 0.54, "mean_states_per_eV_per_atom_in_ranges_from_the_fermi_level": {"−1.5 to 0 eV": 0.6, "−0.3 to 0 eV": 0.59, "0 to 0.3 eV": 0.5, "0 to 1.5 eV": 0.51}, "shares_at_the_fermi_level_percent": {"Ir 5d": 28, "Y 4d": 23, "V 3d": 19, "Ge 4p": 18, "Ge 4s": 2, "the rest": 9}, "states_at_the_fermi_level_per_eV_per_atom_of_its_element": {"Y 4d": 0.63, "V 3d": 1.04, "Ir 5d": 0.38, "Ge 4s": 0.039, "Ge 4p": 0.33}}, "structure": {"cell": {"a": 4.106, "c": 10.457}, "sites": [["Y", "2g", 0, 0.5, 0.2561], ["V", "1a", 0, 0, 0], ["Ir", "1c", 0.5, 0.5, 0.5], ["Ir", "1d", 0, 0, 0.5], ["Ir", "2g", 0, 0.5, 0.8645], ["Ge", "1b", 0.5, 0.5, 0], ["Ge", "2g", 0, 0.5, 0.6318]], "relaxed_in": "r²SCAN", "starting_structure": "a calculated one from the Alexandria database"}, "ground_state": {"method": "r²SCAN", "program": "our DFT code", "energy_above_hull_meV_per_atom": 56, "magnetic_order": "antiferromagnetic", "kind_of_order_is_decided_in_this_method": false}, "notes_on_the_results": {"notes": ["Within 1.5 eV of the Fermi level the density of states, per eV and atom and averaged over about 0.1 eV, is highest (0.73) at the upper end of that range. Within 1.5 eV of the Fermi level it is lowest (0.32) at +0.80 eV.", "The remaining notes are on the crystal's structure and ground state.", "The magnetic order is undecided, since the lowest states are too close to rank with confidence."]}, "run_times": {"this_property": ["Our DFT code, r²SCAN single point with density of states (20 atoms, 243 k-points, 1,024-point k-mesh for the density of states, spin-polarised): 2.1 min on 16 vCPUs (AMD EPYC)."]}}